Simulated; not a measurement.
{"formula": "SrTa4O11", "space_group": "P6_322", "property": "band gap", "method": {"name": "HSE06, without phonons or spin–orbit coupling, but for the values that name the coupling", "program": "dft", "known_error": "In our tests on 35 oxides of early transition metals to which it gave over 4 eV, HSE06's gap was always wider than the measured one, mostly an edge of absorption, by 1.0 eV on average."}, "notes": ["HSE06's band edges were sought on its k-mesh, at points where the ground state's bands lie at or near their edges, and where its own levels pointed to a narrower gap. So a place that symmetry doesn't fix is usually taken from those bands, and is only rough.", "The change that spin–orbit coupling makes to the gap is from HSE06 made self-consistent with it.", "Coordinates of k are in the reciprocal axes of the conventional cell."], "structure": {"cell": {"a": 6.263, "c": 12.356}, "sites": [["Sr", "2c", "1/3", "2/3", 0.25], ["Ta", "2d", "1/3", "2/3", 0.75], ["Ta", "6g", 0.6433, 0, 0], ["O", "4f", "1/3", "2/3", 0.0342], ["O", "6g", 0.2448, 0, 0], ["O", "12i", 0.0624, 0.4343, 0.6542]], "relaxed_in": "r²SCAN", "starting_structure": "a measured one from the Crystallography Open Database"}, "values": {"band_gap_eV": 5.1, "gap_type": "indirect", "valence_top_at": "near k = (0, 0, 0.42)", "conduction_bottom_at": "near k = (0.32, 0.32, 0.18)", "least_direct_gap_eV": 5.21, "least_direct_gap_at": "near k = (0, 0, 0.28)", "band_gap_with_spin_orbit_eV": 4.88, "least_direct_gap_with_spin_orbit_eV": 5.07}, "ground_state": {"method": "r²SCAN", "program": "dft", "energy_above_hull_meV_per_atom": 0, "band_gap_eV": 4.05, "band_gap_with_spin_orbit_eV": 3.84, "magnetic_order": "none"}, "run_times": {"this_property": ["HSE06 single point with band energies, 2 runs (32 atoms, 18 k-points, bands at 4 k-points): 2.9 to 3.6 min each on 16 vCPUs.", "HSE06+SOC single point with band energies (32 atoms, 18 k-points, bands at 4 k-points): 7.8 min on 16 vCPUs (AMD EPYC).", "Together these used 3.8 vCPU-hours."]}}